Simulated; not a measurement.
{"property": "formation energy and charge levels of a defect in a 2D semiconductor or insulator", "host": "monolayer WSe₂ (2H) under 2% biaxial compression", "formula": "WSe2", "defect": "the atoms of OH on a site of Se", "symbol": "OH_Se", "series": ["Groups on a site of Se, in monolayer WSe₂ under 2% biaxial compression, with what is put in changing", "OH_Se in monolayer WSe₂, with the biaxial strain changing"], "method": "Plane-wave PAW DFT in our DFT code, on a free-standing monolayer that repeats only in its plane, with no symmetry and no vibrations. r²SCAN+rVV10 made 83 rough relaxations in a cell of 48 sites at one k-point, from different sites, remade bonds, random moves and net spins, and from the lowest neutral shapes among 120 relaxations in the learned potential PET-MAD and in another. r²SCAN+rVV10 relaxed the lowest few at each charge in the main cell of 108 sites at Γ, and HSE06, which has no dispersion here, relaxed the lowest few of those, and each charge's shape at the next. r²SCAN+rVV10 also tried HSE06's lowest. rev-vdW-DF2 relaxed only r²SCAN+rVV10's lowest, or failing that HSE06's. Each of these three functionals has its own lattice, which is strained and held. Forces were brought under 0.025 eV/Å. The charges from −2 to +2 were tried. The screened hybrid is a single point on HSE06's structure. It is r²SCAN with a share of exact exchange that follows the sheet's calculated screening, from 7% at short range to 100% at long range. Spin–orbit coupling is only in the values that name it, which are single points with any moment along the normal. Each listed charge's lowest state in the main cell was tested by our DFT code's search for lower electronic states. A charged cell is corrected to a lone defect by our own form of the dielectric-slab correction (after Komsa and others, Phys. Rev. X 4, 031044), with r²SCAN+rVV10's static polarisabilities and the far atoms' potentials.", "lab_check_and_known_error": "This kind missed its lab check for levels, sites and ionisation energies, and passed it for the type of doping. The levels were measured by tunnelling in Mo and W dichalcogenides on substrates, while these sheets are free, and are themselves uncertain by 0.1 to 0.35 eV. With spin–orbit shifts added, HSE06's one-electron levels missed 21 measured depths by 0.30 eV on average (14% of the gap, against a mark of 10%), mostly by being shallower, and ordered 87% of clearly different pairs rightly. Its charge transition levels missed 12 by 0.29 eV (15%), the screened hybrid's by 0.27 (14%), and both ordered only 55% rightly. HSE06 had the measured type of doping in 24 of 26 cases, and the site, shape or spin in 10 of 14, some of them measured on thicker crystals, and two hosts' ionisation energies missed by 3% on average. Before doubtful measurements were set aside those were 25 of 29, 10 of 15 and, for three hosts, 6%. No formation energy was checked against a measurement. In r²SCAN+rVV10, and mostly in Mo and W dichalcogenides, a cell about twice as large moved formation energies and levels by 0.02 eV on average (under 1% of the mean energy or gap), though a shallow carrier's can move by 0.2. In that functional VASP repeated 49 formation energies to 0.02 eV on average (0.7% of their mean size), and 99 levels to under 0.01 eV (0.3% of the gap). In 59 cases from across this kind, a search with three times the starts found an HSE06 state that was over 0.1 eV lower (4% of a typical gap) at 10 of 195 charges, by up to 0.85 eV, though at none in a Mo or W dichalcogenide.", "definitions": "A defect counts as named while its guests stay near their sites and no other atom leaves its own by most of a bond. Other defects of the same atoms, such as swaps, weren't searched in full. Charge transition levels are thermodynamic, between the lowest shapes and spins found at each charge, and include the weakly screened energy of charging a sheet in vacuum. Of the band gaps, only the screened hybrid's and G₀W₀'s have that energy too, so a level just beyond another method's edge (a negative depth) can be inside a free sheet's gap. The screened hybrid's depths can be a few tenths of an eV too large, as its gap is mostly wider than G₀W₀'s and lacks spin–orbit coupling. A substrate or a dielectric would narrow the gap, and make donors and acceptors shallower. A carrier spreads over the cell if its mean weight on the outer half of the atoms is over 60% of that on all. A charge that is only such a carrier isn't counted, and a method that doesn't hold a charge has no value for its levels. A defect that is positive at mid-gap acts as a donor, and one that is negative as an acceptor, while a neutral one may still be a deep trap. There two charges are given where a level lies within 0.1 eV, and a neutral defect's spread carrier counts as given up. The screening length is 2π times the in-plane polarisability. One-electron levels are Kohn–Sham eigenvalues above that method's valence band, aligned by the far atoms with no charge correction. They're among the ten bands on either side of the last filled one, less those that spread over the cell. Without spin or spin–orbit coupling each holds two electrons. HSE06's solid reservoirs have r²SCAN+rVV10's cells, which are scaled to its own minimum unless they hold layers, chains or molecules. In a limit that is rich in one of the host's elements, the monolayer sets the other's, and no further compound is considered. A method in which the monolayer is unstable against its elements has no such limits. Heights count from the bent sheet, and nearest atoms are in Å from the defect's middle, with z along the normal. Moments are Hirshfeld's. A small v is a vacancy.", "notes": ["At the charge +2, r²SCAN+rVV10 didn't hold a further hole at the defect.", "At the charge -2, r²SCAN+rVV10 didn't hold a further electron at the defect."], "host_values": {"lattice_constants_Å": {"HSE06": [3.221], "r²SCAN+rVV10": [3.233], "rev-vdW-DF2": [3.238]}, "bonds_in_HSE06_Å": {"W–Se": [2.51]}, "band_gap_eV": {"HSE06": 2.15, "screened hybrid": 2.67, "r²SCAN+rVV10": 1.77, "rev-vdW-DF2": 1.55, "r²SCAN+rVV10 with spin–orbit coupling": 1.42}, "valence_band_from_the_vacuum_eV": {"HSE06": -5.4, "screened hybrid": -5.7, "r²SCAN+rVV10": -5.26, "rev-vdW-DF2": -5.24, "r²SCAN+rVV10 with spin–orbit coupling": -5.03}, "static_screening_length_in_r²SCAN+rVV10_Å": 43.5, "formation_energy_eV_per_formula_unit": {"HSE06": -1.9, "r²SCAN+rVV10": -1.58, "rev-vdW-DF2": -1.44}}, "formation_energy_when_neutral_eV": {"from O₂ gas, H₂ gas and solid Se (P3_121)": {"HSE06": -0.13, "r²SCAN+rVV10": -0.61, "rev-vdW-DF2": -0.68}, "on the two limits": "They are lower bounds, since a guest's own compounds with the host's elements may form first, which can raise them by several eV.", "W-rich, with O from O₂ gas and H from H₂ gas": {"HSE06": -1.08, "r²SCAN+rVV10": -1.4, "rev-vdW-DF2": -1.4}, "Se-rich, with O from O₂ gas and H from H₂ gas": {"HSE06": -0.13, "r²SCAN+rVV10": -0.61, "rev-vdW-DF2": -0.68}}, "charge_with_the_Fermi_level_at_mid_gap": {"HSE06": "+1", "screened hybrid": "+1", "r²SCAN+rVV10": "+1", "rev-vdW-DF2": "+1"}, "charges_stable_within_the_gap": {"HSE06": [1, 0, -1], "screened hybrid": [1, 0, -1]}, "charge_transition_levels": [{"transition": "(+1/0)", "from_the_vacuum_eV": {"HSE06": -3.96, "screened hybrid": -4.05, "r²SCAN+rVV10": -4.13, "rev-vdW-DF2": -4.3, "r²SCAN+rVV10 with spin–orbit coupling": -4.13}, "above_the_valence_band_eV": {"HSE06": 1.44, "screened hybrid": 1.65, "r²SCAN+rVV10": 1.14, "rev-vdW-DF2": 0.93, "r²SCAN+rVV10 with spin–orbit coupling": 0.89}, "below_the_conduction_band_eV": {"HSE06": 0.71, "screened hybrid": 1.02, "r²SCAN+rVV10": 0.63, "rev-vdW-DF2": 0.61, "r²SCAN+rVV10 with spin–orbit coupling": 0.53}}, {"transition": "(0/-1)", "from_the_vacuum_eV": {"HSE06": -3.45, "screened hybrid": -3.51, "r²SCAN+rVV10": -3.57, "rev-vdW-DF2": -3.7, "r²SCAN+rVV10 with spin–orbit coupling": -3.56}, "above_the_valence_band_eV": {"HSE06": 1.95, "screened hybrid": 2.19, "r²SCAN+rVV10": 1.7, "rev-vdW-DF2": 1.54, "r²SCAN+rVV10 with spin–orbit coupling": 1.47}, "below_the_conduction_band_eV": {"HSE06": 0.2, "screened hybrid": 0.48, "r²SCAN+rVV10": 0.07, "rev-vdW-DF2": 0.01, "r²SCAN+rVV10 with spin–orbit coupling": -0.04}}], "agreement_of_the_methods": "HSE06, r²SCAN+rVV10 and rev-vdW-DF2 agree on the sign of the formation energy from the elements, and span 0.55 eV, or 81% of the largest. HSE06, screened hybrid, r²SCAN+rVV10 and rev-vdW-DF2 agree on its charge at mid-gap. From the vacuum, the 4 functionals' (+1/0) levels span 0.34 eV, or 16% of HSE06's gap. From the vacuum, the 4 functionals' (0/-1) levels span 0.25 eV, or 12% of HSE06's gap.", "states": [{"charge": 1, "method": "HSE06", "net_spin_μB": 0, "structure": "One O lies 0.60 Å inwards from a site of Se, with 1 H at 0.96 Å and 3 W at 2.15 Å. One H lies 0.37 Å outwards from a site of Se, with 1 O at 0.96 Å.", "Bader_charges_e": ["O -1.26", "H +0.64"], "one_electron_levels_in_the_gap_eV": {"HSE06": ["1.97: empty, 50% on W, 40% on Se, 7% on H"], "r²SCAN+rVV10 with spin–orbit coupling": ["1.28 (×2): empty", "1.34 (×2): empty"]}, "charge_correction_eV": 0.79, "nearest_atoms": ["O 0.00 0.00 1.04", "H 0.00 0.00 2.00", "W -1.58 0.91 -0.10", "W 0.00 -1.83 -0.10", "W 1.58 0.91 -0.10", "Se 0.00 0.00 -1.83", "Se -1.58 2.73 1.64", "Se 1.58 2.73 1.64", "Se -1.58 -2.74 1.64", "Se 1.58 -2.74 1.64", "Se 3.16 0.00 1.64", "Se -3.16 0.00 1.64", "W 0.00 3.69 -0.05", "W -3.20 -1.85 -0.05", "W 3.20 -1.85 -0.05"], "next_states_found": [{"higher_by_eV": {"HSE06": 0.26}, "net_spin_μB": 0, "structure": "One O lies 0.70 Å inwards from a site of Se, with 3 W at 2.04 and 2.07 (×2) Å. One H lies 0.17 Å from the sheet's middle plane, in a hollow, with 3 W at 1.86 Å."}]}, {"charge": 0, "method": "HSE06", "net_spin_μB": 1, "structure": "One O lies 0.48 Å inwards from a site of Se, with 1 H at 0.98 Å and 3 W at 2.16 Å. One H lies 0.50 Å outwards from a site of Se, with 1 O at 0.98 Å.", "largest_moments_μB": ["W 0.13", "W 0.13", "W 0.13", "H 0.06"], "Bader_charges_e": ["O -1.25", "H +0.57"], "one_electron_levels_in_the_gap_eV": {"HSE06": ["1.51: up, filled, 52% on W, 34% on Se, 9% on H, 5% on O", "1.96: down, empty, 50% on W, 40% on Se, 6% on H"], "r²SCAN+rVV10 with spin–orbit coupling": ["1.11: filled", "1.32: empty"]}, "nearest_atoms": ["O 0.00 0.00 1.14", "H 0.00 0.00 2.12", "W 0.00 -1.76 -0.12", "W -1.52 0.88 -0.12", "W 1.52 0.88 -0.12", "Se 0.00 0.00 -1.90", "Se -1.57 2.71 1.62", "Se 1.56 -2.72 1.62", "Se 3.14 0.00 1.62", "Se 1.57 2.71 1.62", "Se -3.14 0.00 1.62", "Se -1.56 -2.72 1.62", "W 3.20 -1.85 -0.06", "W 0.00 3.70 -0.06", "W -3.20 -1.85 -0.06"], "next_states_found": [{"higher_by_eV": {"HSE06": 0.09}, "net_spin_μB": 1, "structure": "One O lies 0.69 Å inwards and 0.11 Å sideways from a site of Se, with 3 W at 2.03 and 2.06 (×2) Å. One H lies 0.14 Å from the sheet's middle plane, bridging two atoms, with 3 W at 1.83 (×2) and 2.11 Å."}]}, {"charge": -1, "method": "HSE06", "net_spin_μB": 0, "structure": "One O lies 0.31 Å inwards from a site of Se, with 1 H at 0.99 Å and 3 W at 2.18 Å. One H lies 0.68 Å outwards from a site of Se, with 1 O at 0.99 Å. Of the host's atoms, these have drawn together: W–W from 3.22 to 2.85 Å (×3).", "Bader_charges_e": ["O -1.22", "H +0.54"], "one_electron_levels_in_the_gap_eV": {"HSE06": ["1.20: filled, 56% on W, 34% on Se, 5% on H"], "r²SCAN+rVV10 with spin–orbit coupling": ["0.85 (×2): filled"]}, "charge_correction_eV": 0.77, "nearest_atoms": ["O 0.00 0.00 1.30", "H 0.00 0.00 2.29", "W 0.00 -1.64 -0.13", "W -1.42 0.82 -0.13", "W 1.43 0.82 -0.13", "Se -3.11 0.01 1.61", "Se -1.57 2.69 1.61", "Se 1.55 -2.71 1.61", "Se 3.12 0.01 1.61", "Se 1.57 2.69 1.61", "Se -1.54 -2.71 1.61", "Se 0.00 0.00 -2.03"], "next_states_found": [{"higher_by_eV": {"HSE06": 0.3}, "net_spin_μB": 0, "structure": "One O lies 0.69 Å inwards and 0.13 Å sideways from a site of Se, with 3 W at 2.03 and 2.06 (×2) Å. One H lies 0.13 Å from the sheet's middle plane, bridging two atoms, with 3 W at 1.81 (×2) and 2.26 Å. Of the host's atoms, these have drawn together: W–W from 3.22 to 2.86 Å (×2)."}, {"higher_by_eV": {"HSE06": 0.43}, "net_spin_μB": 2, "structure": "One O lies 0.70 Å inwards and 0.07 Å sideways from a site of Se, with 3 W at 2.02 and 2.09 (×2) Å. One H lies 0.14 Å from the sheet's middle plane, in a hollow, with 3 W at 1.86, 1.89 and 2.11 Å."}]}], "lowest_neutral_shapes_of_the_search": [{"method": "r²SCAN+rVV10, roughly, in the small cell", "above_the_lowest_eV": 0.0, "net_spin_μB": 1, "structure": "One O lies 0.48 Å inwards from a site of Se, with 1 H at 0.99 Å and 3 W at 2.18 Å. One H lies 0.51 Å outwards and 0.05 Å sideways from a site of Se, with 1 O at 0.99 Å."}, {"method": "r²SCAN+rVV10, roughly, in the small cell", "above_the_lowest_eV": 0.04, "net_spin_μB": 1, "structure": "One O lies 0.67 Å inwards and 0.09 Å sideways from a site of Se, with 3 W at 2.04 and 2.08 (×2) Å. One H lies 0.10 Å from the sheet's middle plane, in a hollow, with 3 W at 1.84, 1.86 and 2.04 Å."}, {"method": "r²SCAN+rVV10, roughly, in the small cell", "above_the_lowest_eV": 0.35, "net_spin_μB": 1, "structure": "One O lies 0.33 Å inwards and 0.40 Å sideways from a site of Se, with 1 H at 0.97 Å and 2 W at 2.12 Å. From it, that site's other neighbours are 1 W at 2.80 Å. One H lies 0.16 Å outwards and 0.44 Å sideways from a site of Se, with 1 O at 0.97 Å."}, {"method": "r²SCAN+rVV10, roughly, in the small cell", "above_the_lowest_eV": 0.43, "net_spin_μB": 1, "structure": "One O lies 0.68 Å inwards from a site of Se, with 3 W at 2.06 Å. One H lies 1.02 Å beyond the sheet's outer plane of atoms, leaning from its nearest atom, with 1 Se at 1.56 Å."}], "run_times": ["r²SCAN+rVV10 single point in our DFT code (48 atoms): 22 s on 4 vCPUs (AMD EPYC).", "r²SCAN+rVV10 rough relaxations of the search, up to eight in turn, in our DFT code, 16 runs (49 atoms): 38 to 2,148 s each on 4 vCPUs (AMD EPYC 9755).", "relaxations with a learned potential, and not DFT (49 atoms): 4 s on one shared H100.", "relaxations with the learned potential PET-MAD, and not DFT (49 atoms): 112 s on 16 vCPUs (AMD EPYC).", "r²SCAN+rVV10 single point in our DFT code, 5 runs (108 to 109 atoms): 49 to 172 s each on 16 vCPUs (AMD EPYC, Intel Xeon 6975P-C).", "r²SCAN+rVV10 relaxation in our DFT code, 15 runs (109 atoms): 112 to 402 s each on 16 vCPUs (AMD EPYC 9755, Intel Xeon 6975P-C, Intel Xeon Platinum 8488C).", "HSE06 single point in our DFT code (108 atoms): 577 s on 16 vCPUs (AMD EPYC 9755).", "HSE06 relaxation in our DFT code, 11 runs (109 atoms): 13 to 41 s each on one H100.", "HSE06 search for a lower electronic state in our DFT code, 4 runs (109 atoms): 64 to 73 s each on one H100.", "r²SCAN+rVV10 search for a lower electronic state in our DFT code, 4 runs (109 atoms): 581 to 898 s each on 16 vCPUs (AMD EPYC 9755, Intel Xeon 6975P-C).", "screened hybrid single point in our DFT code (108 atoms): 33 s on one H100.", "screened hybrid single point with a search for a lower electronic state in our DFT code, 3 runs (109 atoms): 53 to 128 s each on one H100.", "rev-vdW-DF2 single point in our DFT code (108 atoms): 48 s on 16 vCPUs (Intel Xeon).", "rev-vdW-DF2 relaxation with a search for a lower electronic state in our DFT code, 3 runs (109 atoms): 137 to 430 s each on 16 vCPUs (AMD EPYC 9755, Intel Xeon 6975P-C).", "r²SCAN+rVV10 spin–orbit single point in our DFT code (108 atoms): 20 s on one H100.", "r²SCAN+rVV10 spin–orbit single point with a search for a lower electronic state in our DFT code, 3 runs (109 atoms): 23 to 52 s each on one H100."]}